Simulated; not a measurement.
{"formula": "Ag2Ga2SeS3", "space_group": "C2", "property": "point defect", "of": {"defect": "F on S's site", "site": ["S", "4c", 0.249, 0.2322, 0.2919]}, "method": {"name": "HSE06 supercell at one k-point, with the atoms held where r²SCAN left them after a search in PBEsol, and corrected for its size", "program": "VASP 6.6.1, with our DFT code for the band gap and the permittivities, and pydefect 0.10.1 for the correction", "known_error": "Twenty donors' levels were 0.13 eV from measured ones on average, but the eight deeper than 0.1 eV were 0.3 off and the worst 1.2."}, "notes": ["Only the nearest neighbours are listed, so longer bonds may be left out.", "The remaining notes are on the crystal's structure and ground state.", "r²SCAN puts Cu's and Ag's filled d levels too high, so such a compound's gap is typically 0.6 to 1.1 eV too narrow, and can close."], "caution": "Some of these results are doubtful; see the notes after them.", "values": {"host_band_gap_eV": 2.03, "stable_charges": null, "transition_levels": [{"charges": "+1/-1", "above_valence_band_eV": null, "below_conduction_band_eV": null}]}, "structure": {"cell": {"a": 11.988, "b": 5.763, "c": 5.877, "beta": 118.54}, "sites": [["Ag", "4c", 0.135, 0, 0.871], ["Ga", "4c", 0.126, 0.4825, 0.3803], ["Se", "2a", 0, 0.7101, 0], ["S", "2b", 0, 0.2732, 0.5], ["S", "4c", 0.249, 0.2322, 0.2919]], "relaxed_in": "r²SCAN", "starting_structure": "a calculated one from the Materials Project"}, "ground_state": {"method": "r²SCAN", "program": "our DFT code", "energy_above_hull_meV_per_atom": 3, "magnetic_order": "none"}, "notes_on_the_results": {"notes": ["Charges from +1 to −1 were calculated, in a supercell of 48 atoms whose images lie 10.6 Å apart. There, at one mean-value k-point, away from Γ, VASP relaxed ten defect structures with PBEsol, and then, with r²SCAN, the best at each charge that the defect held. A relaxation stops, often at its first step in the second functional, once it is predicted to gain under 4 meV more in the first or 8 meV in the second, and that gain is counted. One that runs out of steps may have up to 50 meV left. The size correction (after Kumagai and Oba) uses a static permittivity of 9.4 to 9.6 by axis. Of two sites it is on the one that is lowest at a charge of +1, by 0.01 eV in PBEsol. Its other charges were started only there, and on another site its levels may differ.", "VASP then ran HSE06 on three of the defect's structures and on the perfect cell, with the atoms held. Those are the states that were stable in r²SCAN or might become so, and the hybrid hasn't tested any other charge. The valence-band top is the perfect cell's highest level, moved by r²SCAN's step from its k-point to the true top, and the gap of 2.0 eV is HSE06's by our DFT code.", "As the Fermi level rises through the gap, the defect's charge seems to go from +1 to −1. (+1/−1) isn't settled: at a charge of 0, the search for a trapped electron found only one that has at most a quarter of its orbital on any one atom, and whose depth this method can't give. Whatever that state's energy, the charges +1 and −1 cross 1.74 eV above the valence-band top and 0.29 eV below the conduction-band bottom, so the donor level is at least that deep. The charge of −1 may not be stable at all, since the state at a charge of 0 may lie lower.", "Counting from the valence-band top, the study from r²SCAN's energies, in the same gap, has (+1/−1) at 1.56 eV.", "At a charge of +1, it has 2 Ga at 1.99 Å, where S had 2 Ga at 2.29 Å and 2 Ag at 2.55 Å (of which 2 Ag are now 3.68 to 3.81 Å away), and lies 0.8 Å off the site. At a charge of −1, it has 1 Ga at 1.83 Å and 1 Ag at 2.47 Å, where S had 2 Ga at 2.29 Å and 2 Ag at 2.55 Å (of which 1 Ag is now 2.78 Å away and 1 Ga is now 2.66 Å away), and lies 1.0 Å off the site, and one Ga atom has moved 0.8 Å towards the defect's site.", "These further numbers aren't settled. By HSE06's own states, at +1, 0 and −1, (+1/0) lies 0.11 eV inside the conduction band."]}, "run_times": {"this_property": ["Our DFT code, r²SCAN single point (8 atoms, 60 k-points): 12 s on 4 vCPUs (AMD EPYC).", "Our DFT code, HSE06 single point with band energies (8 atoms, 100 k-points, bands at 3 k-points): 99 s on 16 vCPUs (AMD EPYC).", "Our DFT code, r²SCAN single point with band energies (8 atoms, 5×5×5 k-mesh, bands at 4 k-points): 16 s on 4 vCPUs (AMD EPYC).", "Our DFT code, r²SCAN DFPT Γ-point phonons, permittivity and Born charges with their ground state (8 atoms, 128 k-points, 726-point k-mesh for the density and further k-points of its own for the field's response): 2.3 min on 16 vCPUs (AMD EPYC).", "pydefect, finite-size charge corrections, 15 runs: 2 to 4 s each on 4 vCPUs, summing to 41 s.", "Its runs, timed or not, include those on the perfect crystal, and the semilocal search for the defect's structures."]}}